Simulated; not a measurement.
{"formula": "AgGaSe2", "space_group": "I-42d", "property": "point defect", "of": {"defect": "Ag on Ga's site"}, "method": {"name": "DD-RSH-CAM supercell at one k-point, with the atoms held where r²SCAN+rVV10 left them after a search in PBEsol, and corrected for its size", "program": "VASP 6.6.1, with our DFT code for the band gap and the permittivities, and pydefect 0.10.1 for the correction"}, "notes": ["Charges from +2 to −4 were calculated, in a supercell of 48 atoms whose images lie 10.9 Å apart. There, at one mean-value k-point, away from Γ, VASP relaxed 22 defect structures with PBEsol, and then, with r²SCAN+rVV10, the best at each charge that the defect held. A relaxation stops, often at its first step in the second functional, once it is predicted to gain under 4 meV more in the first or 8 meV in the second, and that gain is counted. One that runs out of steps may have up to 50 meV left. The size correction (after Kumagai and Oba) uses a static permittivity of 10.4.", "The remaining notes are on the crystal's structure and ground state.", "r²SCAN+rVV10 puts Cu's and Ag's filled d levels too high, so such a compound's gap is typically 0.6 to 1.1 eV too narrow, and can close."], "caution": "Some of these results are doubtful; see the notes after them.", "values": {"stable_charges": null, "transition_levels": null}, "structure": {"cell": {"a": 5.989, "c": 10.916}, "sites": [["Ag", "4a", 0, 0, 0], ["Ga", "4b", 0, 0, 0.5], ["Se", "8d", 0.2813, 0.25, 0.125]], "relaxed_in": "r²SCAN+rVV10", "starting_structure": "a calculated one from the Open Quantum Materials Database"}, "ground_state": {"method": "r²SCAN+rVV10", "program": "our DFT code", "energy_above_hull_meV_per_atom": 0, "magnetic_order": "none"}, "notes_on_the_results": {"notes": ["VASP then ran DD-RSH-CAM on five of the defect's structures and on the perfect cell, with the atoms held. Those are the states that were stable in r²SCAN or might become so, with any other spin that lay lowest in PBEsol but that neither of the two could hold, and the hybrid hasn't tested any other charge. The valence-band top is the perfect cell's highest level, moved by r²SCAN's step from its k-point to the true top, and the gap of 1.9 eV is DD-RSH-CAM's by our DFT code. DD-RSH-CAM's share of exact exchange falls from 100% at short range to 13% at long range, which is the inverse of the crystal's electronic permittivity, and is half way between at 0.4 Å.", "Its levels in DD-RSH-CAM aren't settled, since at a charge of +1 a carrier has a wide orbital, which in so small a cell gains up to 0.2 eV too much by exchange with itself.", "Counting from the valence-band top, the study from r²SCAN+rVV10's energies, in HSE06's gap of 1.4 eV, has (0/−1) at 0.59 eV; (−1/−2) at 1.05 eV. That puts (0/−1) 0.85 eV and (−1/−2) 0.39 eV below HSE06's conduction-band bottom. Not all of that study's levels are settled.", "These further numbers aren't settled. By DD-RSH-CAM's own states, at +2, +1, 0, −1 and −2, (+1/0) lies 0.08 eV above the valence-band top, (0/−1) lies 0.59 eV above the valence-band top and (−1/−2) lies 0.81 eV below the conduction-band bottom. The energy of a hole in a wide orbital depends on the cell. At its one k-point, the perfect crystal's highest filled level lies 0.24 eV below the valence-band top, and the hole gains up to 0.22 eV by exchange with itself.", "The remaining notes are on the crystal's structure and ground state.", "The crystal's relaxation began in space group Cc with 8 atoms in the primitive cell, and ended within 0.03 Å of the higher symmetry of space group I-42d.", "An estimate puts this formula's other structure higher. It rests on a stored DFT result in our DFT code's r²SCAN+rVV10."], "on_the_method": {"known_error": "This sort of defect wasn't checked systematically, but donors' levels deeper than 0.1 eV were 0.4 eV from measured ones on average, and anion vacancies' 0.2 eV."}}, "run_times": {"this_property": ["Our DFT code, r²SCAN DFPT permittivity and Born charges with their ground state (8 atoms, 120 k-points, further k-points of its own for the field's response): 81 s on 16 vCPUs (AMD EPYC).", "Our DFT code, RPA@r²SCAN dielectric matrix at one q-point with its ground state (8 atoms, 4 k-points, 817 empty bands, 150 eV screening cutoff): 30 s on 16 vCPUs (AMD EPYC).", "Our DFT code, DD-RSH-CAM single point (8 atoms, 75 k-points): 95 s on 16 vCPUs (AMD EPYC).", "Our DFT code, DD-RSH-CAM's screened stand-in single point with band energies (8 atoms, 75 k-points, bands at 3 k-points): 2.1 min on 16 vCPUs (AMD EPYC).", "Our DFT code, r²SCAN single point, 2 runs (8 atoms): 10 s (60 k-points) and 26 s (200 k-points) on 4 vCPUs (AMD EPYC).", "Our DFT code, r²SCAN single point with band energies (8 atoms, 120 k-points, bands at 172 k-points): 15 s on 16 vCPUs (AMD EPYC).", "Our DFT code, r²SCAN single point with band energies, 2 runs (8 atoms): 17 s (5×5×5 k-mesh, bands at 4 k-points) and 19 s (120 k-points, bands at 5 k-points) on 4 vCPUs (AMD EPYC).", "Our DFT code, HSE06 single point with band energies (8 atoms, 75 k-points, bands at 3 k-points): 1.8 min on 16 vCPUs (AMD EPYC).", "Our DFT code, r²SCAN DFPT Γ-point phonons, permittivity and Born charges with their ground state (8 atoms, 120 k-points, further k-points of its own for the field's response): 1.8 min on 16 vCPUs (AMD EPYC).", "pydefect, finite-size charge corrections, 34 runs: 2 to 3 s each on 4 vCPUs, summing to 80 s.", "Its runs, timed or not, include those on the perfect crystal, and the semilocal search for the defect's structures."]}}